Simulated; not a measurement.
{"formula": "LaIrGe", "space_group": "I4_1md", "property": "plasma frequency and Fermi velocity", "method": {"name": "r²SCAN", "program": "The DFT code and BoltzTraP2 26.3.1", "known_error": "In our tests on 28 metals, its plasma frequencies missed the measured ones by 13% in the median and were mostly too high, most of all in the magnets Fe and FeSn, at 1.7 and 2.6 times the measured."}, "notes": ["BoltzTraP2 interpolated the bands from 161 irreducible k-points. The sums over the Fermi surface are at 300 K, without spin–orbit coupling. The plasma frequency is Drude's, unscreened. All electrons are taken to have one mean free path λ, which isn't calculated. Correlations that make electrons heavier are left out.", "The remaining notes are on the crystal's structure and ground state.", "A real form can lie above another if it is made at high pressure or temperature. DFT can also misrank two forms, as r²SCAN puts rutile above anatase, and hcp Co above bcc."], "structure": {"cell": {"a": 4.372, "c": 14.246}, "sites": [["La", "4a", 0, 0, 0], ["Ir", "4a", 0, 0, 0.4061], ["Ge", "4a", 0, 0, 0.5785]], "relaxed_in": "r²SCAN", "starting_structure": "a calculated one from the Materials Project"}, "values": {"plasma_frequency_eV": 2.34, "rms_fermi_velocity_1e5_m_per_s": 3.65, "resistivity_times_mean_free_path_1e-16_ohm_m2": 34.5, "lowest_plasma_frequency_eV": 2.34, "highest_plasma_frequency_eV": 2.35, "resistivity_times_mean_free_path_along_best_axis_1e-16_ohm_m2": 31.1, "resistivity_times_mean_free_path_along_worst_axis_1e-16_ohm_m2": 44.4}, "ground_state": {"method": "r²SCAN", "program": "dft", "energy_above_hull_meV_per_atom": 6, "magnetic_order": "none"}, "notes_on_the_results": {"notes": ["The plasma frequency is 2.34 eV in the ab plane and 2.35 along c, with a root mean square of 2.34.", "The resistivity times λ is 31.1 × 10⁻¹⁶ Ω m² in the ab plane and 44.4 along c, with a harmonic mean of 34.5.", "The remaining notes are on the crystal's structure and ground state.", "The crystal lies 6 meV per atom above another structure of this formula, one built by analogy with a form of LaIrSi, in space group P2_13."]}, "run_times": {"this_property": ["r²SCAN single point with band energies, 2 runs (6 atoms, 400 k-points): 16 s (bands at 60 k-points) and 29 s (bands at 161 k-points) on 4 vCPUs (AMD EPYC).", "r²SCAN single point with band energies (6 atoms, 400 k-points, bands at 320 k-points): 14 s on 16 vCPUs (AMD EPYC).", "BoltzTraP2, band interpolation and Boltzmann transport, 2 runs (6 atoms, 5 bands): 5 s (60 irreducible k-points) and 6 s (161 irreducible k-points) on 4 vCPUs (Intel Xeon).", "Together these used 7.5 vCPU-minutes."]}}